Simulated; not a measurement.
{"formula": "Ba3GeO5", "space_group": "P-43m", "property": "Seebeck coefficient against doping and temperature", "of": {"carriers": "holes"}, "method": {"name": "Boltzmann equation at a constant relaxation time, on HSE06's bands with spin–orbit coupling, as our own script fitted them to its levels and r²SCAN's", "program": "The DFT code and BoltzTraP2 26.3.1", "known_error": "In our only tests with gaps over 1 eV in r²SCAN, on three oxides and TiCoSb, whose gaps reach 2.2 eV, it fell short of all 14 measured coefficients, typically by a third."}, "notes": ["BoltzTraP2 interpolated the bands from 223 k-points that symmetry leaves distinct, and misses further points near the edges by about 1 meV.", "Each mass is that of one parabolic band with as many holes and the same conductivity or Seebeck coefficient.", "While one sign of carrier conducts, the coefficient depends on how the relaxation time changes with energy, and not on its length. The second set of values has scattering in proportion to the density of states, which in doped crystals missed measurements by more, nearly always falling short, and sometimes had the wrong sign.", "Doping only moves the Fermi level in the static crystal's bands, which is crude at 10²¹ per cm³. Phonon drag and polarons are left out, and whether the crystal can be so doped or so heated isn't calculated.", "The remaining notes are on the crystal's structure and ground state.", "The gap in r²SCAN is typically 20 to 30% too narrow, by our tests."], "caution": "Some of these results are doubtful; see the notes after them.", "structure": {"cell": {"a": 5.57}, "sites": [["Ba", "3c", 0, 0.5, 0.5], ["Ge", "1a", 0, 0, 0], ["O", "1b", 0.5, 0.5, 0.5], ["O", "4e", 0.1828, 0.1828, 0.1828]], "relaxed_in": "r²SCAN", "starting_structure": "a calculated one from the Open Quantum Materials Database"}, "values": {"net_doping_per_cm3": [1e+18, 1e+19, 1e+20, 1e+21], "seebeck_coefficient_microvolt_per_K": {"300 K": [771, 573, 374, 178], "600 K": [824, 626, 428, 228], "900 K": [848, 649, 450, 250]}, "seebeck_coefficient_with_scattering_by_density_of_states_microvolt_per_K": {"300 K": [745, 547, 351, 171], "600 K": [834, 636, 438, 244], "900 K": [869, 671, 473, 274]}, "conductivity_over_relaxation_time_1e18_per_ohm_m_s": {"300 K": [0.02, 0.2, 2.0, 21], "600 K": [0.02, 0.2, 2.0, 20], "900 K": [0.02, 0.2, 2.0, 20]}, "fermi_level_below_the_valence_band_top_eV": {"300 K": [-0.16, -0.1, -0.04, 0.03], "600 K": [-0.38, -0.26, -0.14, -0.01], "900 K": [-0.6, -0.43, -0.25, -0.05]}, "conductivity_mass_in_electron_masses": {"300 K": [1.4, 1.4, 1.4, 1.4], "600 K": [1.4, 1.4, 1.4, 1.4], "900 K": [1.4, 1.4, 1.4, 1.4]}, "seebeck_mass_in_electron_masses": {"300 K": [8.6, 8.6, 8.5, 7.9], "600 K": [6.5, 6.5, 6.5, 6.1], "900 K": [5.2, 5.2, 5.1, 4.9]}, "highest_power_factor_over_relaxation_time_1e10_W_per_m_K2_s": {"300 K": 66, "600 K": 110, "900 K": 120}, "doping_at_that_power_factor_per_cm3": {"300 K": 1e+21, "600 K": 1e+21, "900 K": 1e+21}, "seebeck_coefficient_at_that_power_factor_microvolt_per_K": {"300 K": 178, "600 K": 228, "900 K": 250}, "gap_of_these_bands_eV": 3.86}, "ground_state": {"method": "r²SCAN", "program": "dft", "energy_above_hull_meV_per_atom": 73, "magnetic_order": "none"}, "notes_on_the_results": {"notes": ["The bands are r²SCAN's, corrected by a fit to HSE06's own levels at 47 k-points. Near the edges the fit misses a point that is left out of it by about 3 meV, on average.", "The bands have a gap of 3.86 eV, against a gap of 2.90 eV in r²SCAN with spin–orbit coupling.", "Within 0.3 eV of their top, the valence bands have maxima at Γ (one valley, shared by 3 bands).", "The highest power factor is sought among the dopings of 10¹⁷ to 10²¹ per cm³ that give the coefficient the carriers' own sign, and leave the Fermi level within 0.5 eV of the gap. At 300, 600 and 900 K it is still rising at one of those limits.", "The remaining notes are on the crystal's structure and ground state.", "The crystal lies 73 meV per atom above another structure of this formula, one from the Materials Project in space group P4/ncc."]}, "run_times": {"this_property": ["r²SCAN+SOC single point with band energies, 3 runs (9 atoms, 54 k-points): from 24 s (bands at 6 k-points) to 50 s (bands at 19 k-points) on 4 vCPUs (Intel Xeon), summing to 1.7 min.", "r²SCAN+SOC single point with band energies, 2 runs (9 atoms, 54 k-points): 43 s (bands at 71 k-points) and 52 s (bands at 147 k-points) on 16 vCPUs (Intel Xeon).", "Gaussian-process model of a hybrid's correction to the bands, 3 runs: 2 s each on 4 vCPUs (AMD EPYC), summing to 6 s.", "HSE06+SOC single point with band energies, 2 runs (9 atoms, 32 k-points, light settings): 58 s (bands at 18 k-points) and 3.2 min (bands at 23 k-points) on 16 vCPUs.", "BoltzTraP2, band interpolation and Boltzmann transport (9 atoms, 10 bands, 223 irreducible k-points): 5 s on 4 vCPUs (AMD EPYC).", "BoltzTraP2, band interpolation and search for valleys (9 atoms, 10 bands, 223 irreducible k-points): 3 s on 4 vCPUs (AMD EPYC).", "Together these used 1.7 vCPU-hours."]}}